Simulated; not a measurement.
{"formula": "Rb2MgZn2S4", "space_group": "C2/m", "property": "refractive index and optical absorption", "method": {"name": "r²SCAN by independent particles, moved to HSE06's gap, without excitons, local fields, phonons or spin–orbit coupling", "program": "dft", "known_error": "In our tests on 54 crystals with direct gaps over 1.2 eV, it missed the refractive index measured below the gap by 3% on average, while Abbe numbers were about a quarter too high, and absorption near the edge was often only half the measured."}, "notes": ["The onsets share the error of HSE06's gap. In our tests on 150 semiconductors to which it gave 1 to 4 eV, HSE06 missed the measured gap by 0.3 eV on average, and was up to about 1 eV too narrow in ionic ones.", "The remaining notes are on the crystal's structure and ground state.", "The gap in r²SCAN is typically 20 to 30% too narrow, by our tests."], "values": {"refractive_index_at_long_wavelengths": 2.08, "electronic_permittivity": 4.35, "refractive_index_at_589_nm": 2.16, "refractive_index_at_589_nm_by_polarisation": {"at 3° from c": 2.12, "along b": 2.16, "nearly perpendicular to the bc plane": 2.2}, "birefringence_at_long_wavelengths": 0.069, "birefringence_at_589_nm": 0.08, "abbe_number": 21, "onset_of_direct_absorption_at_1_per_μm_eV": 3.82, "onset_above_band_gap_eV": 0.07, "onset_of_direct_absorption_at_10_per_μm_eV": 4.79, "direct_absorption_at_589_nm_per_μm": 0, "efficiency_of_an_ideal_solar_cell_0.5_μm_thick_by_direct_absorption_percent": 0.2}, "structure": {"cell": {"a": 15.147, "b": 3.85, "c": 7.619, "beta": 107.78}, "sites": [["Rb", "4i", 0.1249, 0, 0.5381], ["Mg", "2a", 0, 0, 0], ["Zn", "4i", 0.3293, 0, 0.0184], ["S", "4i", 0.2071, 0, 0.17], ["S", "4i", 0.4774, 0, 0.2112]], "relaxed_in": "r²SCAN", "starting_structure": "a calculated one from the Alexandria database"}, "ground_state": {"method": "r²SCAN", "program": "dft", "energy_above_hull_meV_per_atom": 17, "magnetic_order": "none"}, "notes_on_the_results": {"notes": ["Every transition is moved up by 0.50 eV, which makes the least direct gap 3.75 eV, as in HSE06. That is also its band gap.", "The transition across r²SCAN's least direct gap, at Γ, is allowed: its Kane energy 2|p|²/m is 2.50 eV, as a mean over polarisations. Another strong transition lies only 0.06 eV higher, and isn't counted.", "Some polarisation reaches 1 per μm at 3.77 eV, and at 4.00 eV all of them do, a spread of 0.23 eV. The first polarisation lies at 33° from c and the last at 52° from a, 89° apart.", "Up to 11 eV, the mean ε₂, smoothed by 0.1 eV, has peaks of 8.0 at 6.1 eV and 7.5 at 7.4 eV."]}, "run_times": {"this_property": ["HSE06 single point with band energies (9 atoms, 36 k-points, bands at 5 k-points): 16 s on 16 vCPUs (Intel Xeon).", "r²SCAN single point with independent-particle optics (9 atoms, 96 k-points, 48-point k-mesh for the optics, 78 bands, k·p interpolation between the k-points): 53 s on 4 vCPUs (Intel Xeon).", "r²SCAN single point with independent-particle optics (9 atoms, 96 k-points, 1 k-point for the optics, 19 empty bands): 21 s on 4 vCPUs (Intel Xeon).", "Together these used 9.2 vCPU-minutes."]}}